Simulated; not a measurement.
{"formula": "C15H16N2", "space_group": "P-1", "property": "effective masses", "method": {"name": "r²SCAN+rVV10 without spin–orbit coupling or phonons, as the bare bands' conductivity masses, averaged over each edge's carriers at 300 K", "program": "The DFT code and BoltzTraP2 26.3.1"}, "notes": ["A carrier's mass is the harmonic mean over directions.", "The distance to the next band is the least at one k-point, among the states within 0.1 eV of the edge.", "Coordinates of k are in the reciprocal axes of the conventional cell.", "The remaining notes are on the crystal's structure and ground state.", "In a crystal of molecules, the gap in r²SCAN+rVV10 was typically 35 to 45% narrower than by G₀W₀ in our tests."], "caution": "Some of these results are doubtful; see the notes after them.", "values": {"electron_mass_mₑ": 2.2, "electron_masses_by_direction_mₑ": {"at 21° from the normal to the bc plane": 1.1, "at 17° from c": 2.9, "at 7° from the normal to the ac plane": 12}, "electron_density_of_states_mass_mₑ": 2.9, "effective_density_of_conduction_states_at_300_K_per_cm3": 1.2e+20, "conduction_bottom_at": "zone-boundary point k = (0.5, 0.5, 0.5)", "distance_to_the_next_conduction_band_eV": 0.09, "hole_mass_mₑ": 3.6, "hole_masses_by_direction_mₑ": {"at 10° from [10−1]": 1.6, "at 26° from [101]": 7.9, "at 17° from the normal to the ac plane": 11}, "hole_density_of_states_mass_mₑ": 4.1, "effective_density_of_valence_states_at_300_K_per_cm3": 2.1e+20, "valence_top_at": "zone-boundary point k = (0, 0, 0.5)", "distance_to_the_next_valence_band_eV": 0.08}, "structure": {"cell": {"a": 5.883, "b": 9.888, "c": 10.137, "alpha": 86.43, "beta": 83.13, "gamma": 83.77}, "sites": [["C", "2i", 0.0094, 0.0685, 0.2874], ["C", "2i", 0.0594, 0.2009, 0.9119], ["C", "2i", 0.0859, 0.2487, 0.4712], ["C", "2i", 0.1043, 0.4287, 0.8146], ["C", "2i", 0.1234, 0.808, 0.5141], ["C", "2i", 0.1262, 0.5343, 0.1407], ["C", "2i", 0.1568, 0.8997, 0.6072], ["C", "2i", 0.1739, 0.7627, 0.0479], ["C", "2i", 0.1947, 0.2951, 0.8438], ["C", "2i", 0.2165, 0.1271, 0.2725], ["C", "2i", 0.2477, 0.5285, 0.7355], ["C", "2i", 0.2552, 0.217, 0.3669], ["C", "2i", 0.2639, 0.6279, 0.0738], ["C", "2i", 0.3052, 0.7714, 0.402], ["C", "2i", 0.4605, 0.8283, 0.8906], ["H", "2i", 0.0199, 1.0033, 0.7836], ["H", "2i", 0.1337, 0.0982, 0.9355], ["H", "2i", 0.1189, 0.3172, 0.5447], ["H", "2i", 0.1983, 0.43, 0.1599], ["H", "2i", 0.2451, 0.52, 0.6284], ["H", "2i", 0.2296, 0.7613, 0.3103], ["H", "2i", 0.1814, 0.6331, 0.7574], ["H", "2i", 0.3148, 0.9488, 0.5964], ["H", "2i", 0.4036, 0.6735, 0.4238], ["H", "2i", 0.3749, 0.264, 0.8131], ["H", "2i", 0.3534, 0.0102, 0.1111], ["H", "2i", 0.4181, 0.26, 0.3613], ["H", "2i", 0.4276, 0.5105, 0.7549], ["H", "2i", 0.4275, 0.8479, 0.384], ["H", "2i", 0.4454, 0.5987, 0.045], ["H", "2i", 0.4636, 0.731, 0.8448], ["N", "2i", 0.3117, 0.8628, 0.9901], ["N", "2i", 0.3795, 0.0913, 0.1645]], "relaxed_in": "r²SCAN+rVV10", "starting_structure": "a measured one from the Crystallography Open Database"}, "ground_state": {"method": "r²SCAN+rVV10", "program": "dft", "energy_above_hull_meV_per_atom": 139, "magnetic_order": "none"}, "notes_on_the_results": {"notes": ["The remaining notes are on the crystal's structure and ground state.", "Its volume ends 9% smaller than in the measured structure from which it began. The calculation leaves out thermal and zero-point expansion."], "on_the_method": {"known_error": "We have no test on crystals of molecules or on bands as narrow as its holes', whose masses depend strongly on the functional, and whose real carriers often hop as small polarons."}}, "run_times": {"this_property": ["r²SCAN+rVV10 single point with band energies, 5 runs (66 atoms, 16 k-points): from 8 s (bands at 50 k-points) to 3.1 min (bands at 320 k-points) on 16 vCPUs (AMD EPYC), summing to 4.6 min.", "BoltzTraP2, band interpolation and Boltzmann transport (66 atoms, 4 bands, 571 irreducible k-points): 5 s on 4 vCPUs (AMD EPYC).", "Together these used 74 vCPU-minutes."]}}